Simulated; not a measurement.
{"formula": "ZnAs2F8", "space_group": "C2/c", "property": "Bader charges", "method": {"name": "r²SCAN+rVV10, with Bader's analysis of the density", "program": "our DFT code", "known_error": "In our tests on over 100 crystals, our DFT code's and VASP's mean charges of an element differed by 0.01 e in the median, and by about 0.3 e at most, in perchlorates, where our DFT code's match a calculation with all the electrons."}, "notes": ["Sites are numbered by element in the order of the structure's list, and are given only where an element's atoms differ by 0.05 e or more.", "A Bader charge is not an oxidation state: in a salt it's usually smaller, and in an alloy it also counts how the atoms share the space.", "Our own script averages the atoms' charges, and gives any maximum of the density on a bond between two like atoms of a non-metal or metalloid to those atoms.", "The remaining notes are on the crystal's structure and ground state.", "The gap of a halide in r²SCAN+rVV10 is typically 25 to 35% too narrow, by our tests."], "structure": {"cell": {"a": 11.529, "b": 5.706, "c": 10.209, "beta": 113.14}, "sites": [["Zn", "4e", 0, 0.1731, 0.25], ["As", "8f", 0.1281, 0.3313, 0.6191], ["F", "8f", 0.0356, 0.357, 0.9304], ["F", "8f", 0.088, 0.1204, 0.4623], ["F", "8f", 0.1249, 0.1011, 0.7378], ["F", "8f", 0.1314, 0.3976, 0.2584]], "relaxed_in": "r²SCAN+rVV10", "starting_structure": "a calculated one from the Alexandria database"}, "values": {"mean_charges_e": {"Zn": 1.54, "As": 2.1, "F": -0.72}, "charges_of_unlike_sites_e": {"F1": -0.69, "F2": -0.72, "F3": -0.71, "F4": -0.75}, "mean_basin_volumes_Å3": {"Zn": 8.8, "As": 13.8, "F": 13.9}}, "ground_state": {"method": "r²SCAN+rVV10", "program": "our DFT code", "energy_above_hull_meV_per_atom": 97, "magnetic_order": "none"}, "notes_on_the_results": {"notes": ["The basins leave out 5% of the cell, where the density is under 0.001 electrons per bohr³."]}, "run_times": {"this_property": ["Our DFT code, r²SCAN+rVV10 single point with Bader charges (22 atoms, 120 k-points): 17 s on 16 vCPUs (AMD EPYC)."]}}